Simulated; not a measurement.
{"formula": "Ba3Mg", "space_group": "P4/mmm", "property": "relaxed structure and formation energy", "method": {"name": "r²SCAN", "program": "dft", "known_error": "On alloys and other crystals with few anions or none in our tests, it missed measured formation enthalpies by 0.05 eV per atom and volumes by 1.5% on average. Its competing phases and elements may have used any of our builds. Put on one zero, their energies agreed within 0.13 meV per atom in nine of ten, but about one magnetic run in fifty ended in another state."}, "notes": ["A learned potential took the relaxation's first steps, and DFT finished it. No distortion of lower symmetry was looked for, except any that an order of spins or orbitals brings, so the crystal may be unstable against one.", "The hull is built from a list of measured and predicted phases of these elements, in the same method. Most of those were relaxed by a learned potential and then loosely by DFT, which in a few left the potential's cell as it was.", "The states at the Fermi level are averaged over about 0.1 eV.", "A label such as Ba1 counts that element's sites, in the structure's order.", "The formation energy is relative to bcc Ba and hcp Mg."], "caution": "Some of these results are doubtful; see the notes after them.", "structure": {"cell": {"a": 4.434, "c": 11.25}, "sites": [["Ba", "1a", 0, 0, 0], ["Ba", "2h", 0.5, 0.5, 0.3139], ["Mg", "1b", 0, 0, 0.5]], "relaxed_in": "r²SCAN", "before_relaxation": {"source": "a calculated one from the Alexandria database", "space_group": "P4/mmm", "cell": {"a": 4.412, "c": 10.944}, "sites": [["Ba", "1a", 0, 0, 0], ["Ba", "2h", 0.5, 0.5, 0.3082], ["Mg", "1b", 0, 0, 0.5]]}}, "values": {"formation_energy_eV_per_atom": -0.026, "energy_above_hull_meV_per_atom": 10, "cohesive_energy_eV_per_atom": 1.98, "band_gap_eV": 0.0, "states_at_fermi_level_per_eV_per_atom": 0.96, "unenhanced_sommerfeld_coefficient_mJ_per_K2_per_mol_of_atoms": 2.27, "density_g_per_cm3": 3.27, "volume_Å3_per_atom": 55.31, "magnetic_order": "ferrimagnetic", "kind_of_order_is_decided_in_this_method": false, "net_moment_μB_per_formula_unit": 0.12, "dimensions_of_bonding": 3, "is_polar": false, "nearest_neighbours_Å": {"Ba–Mg": 3.77, "Ba–Ba": 4.19}, "neighbours": {"Ba1": "12 Ba (4 at 4.43 and 8 at 4.72 Å) [cuboctahedron]", "Ba2": "4 Mg at 3.77 Å and 9 Ba (1 at 4.19, 4 at 4.43 and 4 at 4.72 Å)", "Mg": "8 Ba at 3.77 Å [cube]"}, "lowest_mixture_of_other_formulas": [{"formula": "Ba", "share_of_atoms": 0.625}, {"formula": "BaMg2", "space_group": "P6_3/mmc", "share_of_atoms": 0.375, "formation_energy_eV_per_atom": -0.097, "structure_is_from": "the Materials Project"}], "energy_above_that_mixture_meV_per_atom": 10}, "notes_on_the_results": {"notes": ["A rougher run with slight opposed spins ended close enough in energy to parallel spins that those may not be the lowest, so the kind of order isn't decided.", "Another structure of this formula, one built by analogy with a form of Ba₃Sr, in space group P6_3/mmc, lies 34 meV per atom above the crystal.", "The relaxed crystal is itself among the listed phases, one from Alexandria.", "DFT often gives a metal weak moments that the real one lacks, so this one's may not be real."]}, "run_times": {"relaxation_and_ground_state": ["The learned potential PET-MAD, first guess at the structure, which DFT may not use (4 atoms): 15 s on 4 vCPUs (AMD EPYC).", "r²SCAN single point, 7 runs: from 6 s (4 atoms, 144 k-points, light settings) to 28 s (8 atoms, 72 k-points, spin-polarised, light settings) on 4 vCPUs (AMD EPYC), summing to 1.8 min.", "r²SCAN relaxation (4 atoms, 196 k-points, spin-polarised, 6 steps): 38 s on 4 vCPUs (AMD EPYC).", "r²SCAN relaxation, 2 runs (4 atoms, 968 k-points): 11 s (5 steps) and 27 s (spin-polarised, 4 steps) on 16 vCPUs (AMD EPYC).", "r²SCAN single point with band energies (4 atoms, 968 k-points, bands at 121 k-points, spin-polarised): 21 s on 16 vCPUs (AMD EPYC).", "Together these used 26 vCPU-minutes."]}}